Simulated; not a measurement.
{"formula": "HfCuAu", "space_group": "I4mm", "property": "optical response and colour of a metal", "method": {"name": "r²SCAN", "program": "dft", "known_error": "In our tests on 21 metals, its reflectance near 633 nm missed the measured one by 4 percentage points in the median, but by 19 to 28 in copper, TiN and AuAl₂, and in an earlier test by 38 in VN."}, "notes": ["The spectrum is that of independent particles, without local fields or spin–orbit coupling. The free electrons' damping isn't calculated, but taken as 0.1 eV. The transitions between bands are smeared by 0.1 eV, and their lifetimes, which would smooth peaks and dips, are left out.", "A reflectance is a flat surface's at normal incidence, and the colour is that of its mirror reflection in daylight. They and ε are means over polarisations. The film is free-standing and has that mean ε, and the sunlight is AM1.5G. The sphere is far smaller than the wavelength, and a value for a range is a mean over photon energy. The dip is the lowest clear local minimum from 390 to 750 nm, and its place is only rough.", "r²SCAN puts the filled d bands of Cu and Au too high, so any transitions from them begin too low, in a true metal by some tenths of an eV. These are the figures of the magnetic order that is given, and can change much with that order. The plasma energy and colour can be far off if the moments are false.", "The lowest plasmon is taken as the first energy at which ε₁ rises through zero with an ε₂ under 2, or under 5 if that zero is sharp. The strongest peak of energy loss can lie far higher. Over 8 eV ε₁ often grazes zero, so the plasmon can be many eV wide, and another zero could have counted. Its energy hasn't been tested against measurement."], "caution": "The crystal's structure or ground state is in some doubt; see the notes after the results.", "structure": {"cell": {"a": 3.411, "c": 8.601}, "sites": [["Hf", "2a", 0, 0, 0], ["Cu", "2a", 0, 0, 0.3333], ["Au", "2a", 0, 0, 0.6774]], "relaxed_in": "r²SCAN", "starting_structure": "a calculated one, made by putting other elements into a structure from the Materials Project or the Crystallography Open Database and relaxing it with the learned potential PET-OMat"}, "values": {"unscreened_plasma_energy_of_free_electrons_eV": 3.39, "least_unscreened_plasma_energy_over_polarisations_eV": 2.85, "polarisation_of_plasmon_and_onset": "across c", "lowest_plasmon_eV": 11.77, "interband_onset_eV": null, "reflectance_percent": {"450 nm": 50, "550 nm": 51, "633 nm": 47, "650 nm": 47}, "permittivity_at_633_nm": {"ε1": 9.2, "ε2": 18}, "dip_in_reflectance": {"wavelength_nm": 650, "reflectance_percent": 47}, "interband_ε2": {"0.5 eV": 20, "0.75 eV": 23, "1 eV": 26, "1.25 eV": 27, "1.5 eV": 22, "2 eV": 18, "3 eV": 11, "5 eV": 12}, "colour_CIELAB": {"L*": 76, "a*": -4, "b*": 1, "C*": 4}, "sunlight_absorbed_by_an_opaque_piece_percent": 49, "daylight_through_a_10_nm_film_percent": 21, "width_of_hyperbolic_range_eV": 0.0, "absorption_of_a_small_sphere_in_water_um2_per_um3": {"400 to 700 nm": 13, "700 to 1350 nm": 5.0}, "mean_interband_ε2_from_800_to_2500_nm": 24}, "ground_state": {"method": "r²SCAN", "program": "dft", "energy_above_hull_meV_per_atom": 64, "magnetic_order": "ferromagnetic", "kind_of_order_is_decided_in_this_method": false}, "notes_on_the_results": {"notes": ["The free electrons' plasma energy is 3.39 eV (3.6 across c and 2.9 along c). The plasmon is given for light polarised across c, where the crystal conducts best. That polarisation's ε₁ first rises through zero at 0.68 eV, but with an ε₂ of 27 that is too damped to count as a plasmon. The lowest zero that is sharp, or has little loss, is the plasmon at 11.77 eV.", "Up to 8 eV, the mean ε₂ of the transitions between bands has local peaks of 27 at 1.1 eV, 22 at 2.3 eV and 15 at 4.2 eV. For light polarised across c, the ε₂ of the transitions between bands is already over 1 at 0.3 eV, the lowest energy that is looked at, so no onset is given. A clear window, in which it stays under 1 just above the plasmon, is looked for only where the plasmon lies under 5 eV.", "At 633 nm, depending on the polarisation, it reflects 45% across c and 50% along c, a contrast of 5 points.", "The absorption of a small sphere of it in water has no strong, clear peak between 0.5 and 5 eV, but rises to 44 μm² per μm³ by 5 eV. The sphere's plasmon needs ε₁ near −3.5 and a small ε₂.", "From 2.47 eV to 3.35 eV, ε₁ is negative for one polarisation and positive for another, and that is the widest of several such stretches. But to count as hyperbolic it has to be larger in size than ε₂ in both, and no such range is 0.05 eV wide. Within that stretch it comes nearest at 2.95 eV, where ε is 3.2 + 11i across c and −4.1 + 14i along c.", "The remaining notes are on the crystal's structure and ground state.", "The magnetic order is undecided, since a rougher run with opposed spins, which are slight within the atomic spheres, ended near or below parallel spins and wasn't followed up. DFT often gives a metal weak moments that the real one lacks, so this one's may not be real."]}, "run_times": {"this_property": ["r²SCAN single point with independent-particle optics (3 atoms, 4,608 k-points, 54 bands, k·p interpolation between the k-points, spin-polarised): 3.0 min on 4 vCPUs (AMD EPYC)."]}}